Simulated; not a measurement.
{"formula": "NaLiBeF4", "space_group": "Pnma", "property": "phonon spectrum", "method": {"name": "harmonic phonons by finite displacements in r²SCAN", "program": "The DFT code for the forces and phonopy 4.13 for the interpolation, with our own scripts for the force constants and sums", "known_error": "In our tests of r²SCAN on insulators without moments, the highest optical frequency at Γ, without any longitudinal shift, was typically 1.3% from the measured one (91 crystals) and the entropy at 298 K 1.2% (62), with nine in ten within about 6 and 4%, but one soft polar mode was 30% too low."}, "notes": ["The force constants are from frozen waves at 8 distinct wavevectors, on a superlattice that is at least 9 Å across.", "The LO–TO splitting is from Born charges and ε∞ found by perturbation theory with r²SCAN.", "The optical frequencies at Γ are without the shift of the longitudinal modes.", "On a superlattice under 10 Å across the displacements may be off by 5% or more, since it has few of the long waves on which they rest.", "The sums over the modes are given whether or not the crystal survives to each temperature, and leave out anharmonicity and thermal expansion.", "An instability between the calculated wavevectors could be missed, as could a weak one to a uniform strain.", "The Debye temperature is that of a Debye spectrum with the same mean frequency, and can lie far from the usual one, which rests on the sound waves.", "The dispersion's lines are in the reciprocal axes of the conventional cell, and run from Γ up to the wave that doubles the primitive cell. A point with * is interpolated, which is least sure for the lowest branches, and can make a real mode imaginary. At ζ = 0 the longitudinal modes have their shift for that direction. On a superlattice under 10 Å across, a low mode with * can be off by half or more, as one was in our test of HfVGe.", "Wavevectors q are in the reciprocal axes of the conventional cell.", "The remaining notes are on the crystal's structure and ground state.", "The gap of a halide in r²SCAN is typically 25 to 35% too narrow, by our tests."], "values": {"has_imaginary_modes": false, "highest_frequency_cm-1": 977, "optical_frequencies_at_gamma_cm-1": [66, 91, 111, 112, 114, 121, 123, 127, 131, 146, 151, 156, 156, 156, 166, 169, 171, 174, 178, 180, 187, 193, 194, 205, 206, 208, 222, 225, 242, 244, 245, 260, 262, 265, 268, 276, 276, 276, 281, 282, 288, 295, 296, 297, 300, 309, 317, 353, 356, 378, 381, 384, 389, 394, 403, 414, 415, 417, 417, 428, 429, 444, 449, 501, 510, 560, 565, 566, 567, 764, 775, 783, 791, 807, 807, 833, 866, 869, 884, 891, 893], "highest_longitudinal_frequency_at_gamma_cm-1": 977, "frequencies_at_zone_boundary_cm-1": {"q = (1/2, 0, 0)": [44, 44, 51, 51, 77, 77, 112, 112, 123, 123, 137, 137, 150, 150, 152, 152, 166, 166, 172, 172, 175, 175, 180, 180, 199, 199, 200, 200, 218, 218, 232, 232, 243, 243, 265, 265, 272, 272, 276, 276, 288, 288, 291, 291, 294, 294, 304, 304, 316, 316, 360, 360, 379, 379, 386, 386, 399, 399, 415, 415, 418, 418, 428, 428, 446, 446, 511, 511, 562, 562, 568, 568, 770, 770, 790, 790, 825, 825, 867, 867, 888, 888, 891, 891], "q = (1/2, 1/2, 0)": [79, 79, 79, 79, 96, 96, 96, 96, 136, 136, 136, 136, 156, 156, 156, 156, 169, 169, 169, 169, 186, 186, 186, 186, 205, 205, 205, 205, 227, 227, 227, 227, 250, 250, 250, 250, 273, 273, 273, 273, 282, 282, 282, 282, 296, 296, 296, 296, 328, 328, 328, 328, 387, 387, 387, 387, 408, 408, 408, 408, 425, 425, 425, 425, 490, 490, 490, 490, 566, 566, 566, 566, 767, 767, 767, 767, 864, 864, 864, 864, 882, 882, 882, 882], "q = (0, 1/2, 0)": [81, 81, 85, 85, 91, 91, 100, 100, 135, 135, 139, 139, 147, 147, 160, 160, 160, 160, 169, 169, 181, 181, 195, 195, 208, 208, 210, 210, 224, 224, 232, 232, 244, 244, 246, 246, 269, 269, 278, 278, 282, 282, 283, 283, 295, 295, 296, 296, 327, 327, 328, 328, 386, 386, 390, 390, 406, 406, 409, 409, 425, 425, 426, 426, 487, 487, 494, 494, 564, 564, 568, 568, 766, 766, 769, 769, 861, 861, 867, 867, 879, 879, 885, 885], "q = (0, 0, 1/2)": [94, 94, 101, 101, 111, 111, 112, 112, 123, 123, 123, 123, 130, 130, 151, 151, 153, 153, 163, 163, 172, 172, 173, 173, 186, 186, 209, 209, 213, 213, 234, 234, 241, 241, 255, 255, 260, 260, 284, 284, 290, 290, 299, 299, 304, 304, 319, 319, 325, 325, 353, 353, 374, 374, 386, 386, 395, 395, 397, 397, 400, 400, 428, 428, 439, 439, 498, 498, 567, 567, 582, 582, 773, 773, 785, 785, 802, 802, 825, 825, 921, 921, 967, 967], "q = (1/2, 0, 1/2)": [96, 96, 98, 98, 107, 107, 108, 108, 121, 121, 138, 138, 139, 139, 146, 146, 155, 155, 166, 166, 167, 167, 169, 169, 181, 181, 194, 194, 232, 232, 233, 233, 246, 246, 255, 255, 262, 262, 276, 276, 290, 290, 300, 300, 304, 304, 319, 319, 327, 327, 350, 350, 375, 375, 386, 386, 395, 395, 396, 396, 401, 401, 427, 427, 439, 439, 499, 499, 567, 567, 582, 582, 781, 781, 785, 785, 794, 794, 825, 825, 921, 921, 966, 966], "q = (0, 1/2, 1/2)": [99, 99, 105, 105, 116, 116, 117, 117, 122, 122, 137, 137, 139, 139, 145, 145, 155, 155, 161, 161, 170, 170, 194, 194, 202, 202, 210, 210, 225, 225, 234, 234, 238, 238, 249, 249, 250, 250, 264, 264, 299, 299, 303, 303, 313, 313, 316, 316, 334, 334, 335, 335, 379, 379, 381, 381, 389, 389, 392, 392, 414, 414, 416, 416, 456, 456, 462, 462, 571, 571, 572, 572, 766, 766, 791, 791, 824, 824, 824, 824, 938, 938, 940, 940], "q = (1/2, 1/2, 1/2)": [100, 100, 100, 100, 115, 115, 115, 115, 129, 129, 129, 129, 146, 146, 146, 146, 156, 156, 156, 156, 177, 177, 177, 177, 215, 215, 215, 215, 229, 229, 229, 229, 242, 242, 242, 242, 257, 257, 257, 257, 300, 300, 300, 300, 315, 315, 315, 315, 335, 335, 335, 335, 381, 381, 381, 381, 389, 389, 389, 389, 416, 416, 416, 416, 459, 459, 459, 459, 572, 572, 572, 572, 779, 779, 779, 779, 824, 824, 824, 824, 939, 939, 939, 939]}, "dispersion_cm-1": {"(ζ, 0, 0)": {"ζ = 0": [0, 0, 0, 66, 92, 111, 112, 114, 121, 123, 127, 131, 146, 151, 156, 156, 156, 166, 169, 174, 177, 177, 179, 187, 193, 194, 205, 206, 214, 222, 225, 242, 244, 245, 262, 265, 268, 276, 276, 277, 281, 282, 288, 292, 295, 297, 300, 309, 317, 321, 356, 363, 378, 381, 384, 390, 394, 403, 414, 417, 417, 420, 428, 429, 444, 449, 510, 513, 560, 565, 567, 568, 764, 775, 783, 807, 807, 833, 866, 869, 884, 890, 891, 893], "ζ = 1/4*": [23, 26, 39, 60, 76, 107, 111, 113, 121, 125, 126, 135, 147, 148, 153, 160, 162, 170, 170, 171, 173, 176, 179, 186, 195, 197, 203, 203, 214, 223, 227, 238, 244, 244, 262, 267, 267, 275, 276, 277, 283, 284, 291, 292, 294, 295, 301, 307, 316, 319, 357, 362, 378, 380, 384, 389, 396, 402, 414, 416, 417, 420, 428, 429, 445, 448, 510, 512, 561, 564, 567, 568, 766, 774, 785, 797, 817, 831, 866, 869, 885, 890, 891, 892], "ζ = 1/2": [44, 44, 51, 51, 77, 77, 112, 112, 123, 123, 137, 137, 150, 150, 152, 152, 166, 166, 172, 172, 175, 175, 180, 180, 199, 199, 200, 200, 218, 218, 232, 232, 243, 243, 265, 265, 272, 272, 276, 276, 288, 288, 291, 291, 294, 294, 304, 304, 316, 316, 360, 360, 379, 379, 386, 386, 399, 399, 415, 415, 418, 418, 428, 428, 446, 446, 511, 511, 562, 562, 568, 568, 770, 770, 790, 790, 825, 825, 867, 867, 888, 888, 891, 891]}, "(0, ζ, 0)": {"ζ = 0": [0, 0, 0, 66, 91, 111, 112, 121, 123, 127, 131, 146, 151, 155, 156, 156, 160, 166, 169, 171, 174, 177, 179, 187, 193, 194, 205, 206, 208, 222, 225, 242, 244, 245, 260, 262, 265, 276, 276, 277, 277, 281, 282, 288, 295, 296, 297, 309, 317, 324, 353, 356, 381, 384, 387, 389, 394, 403, 414, 415, 417, 417, 429, 444, 449, 483, 501, 510, 560, 565, 566, 567, 764, 775, 791, 807, 807, 833, 866, 869, 884, 888, 891, 893], "ζ = 1/4*": [41, 43, 73, 81, 92, 97, 110, 116, 119, 127, 141, 149, 150, 153, 158, 158, 161, 165, 168, 169, 171, 174, 192, 192, 198, 206, 207, 208, 211, 225, 230, 236, 239, 245, 253, 255, 269, 276, 277, 278, 280, 284, 286, 288, 289, 289, 295, 309, 312, 322, 345, 347, 380, 386, 386, 390, 399, 408, 410, 413, 418, 422, 428, 437, 462, 487, 499, 504, 562, 566, 566, 567, 761, 765, 781, 791, 838, 846, 865, 872, 882, 885, 887, 889], "ζ = 1/2": [81, 81, 85, 85, 91, 91, 100, 100, 135, 135, 139, 139, 147, 147, 160, 160, 160, 160, 169, 169, 181, 181, 195, 195, 208, 208, 210, 210, 224, 224, 232, 232, 244, 244, 246, 246, 269, 269, 278, 278, 282, 282, 283, 283, 295, 295, 296, 296, 327, 327, 328, 328, 386, 386, 390, 390, 406, 406, 409, 409, 425, 425, 426, 426, 487, 487, 494, 494, 564, 564, 568, 568, 766, 766, 769, 769, 861, 861, 867, 867, 879, 879, 885, 885]}, "(0, 0, ζ)": {"ζ = 0": [0, 0, 0, 66, 91, 111, 112, 114, 121, 123, 128, 131, 146, 151, 156, 156, 156, 169, 169, 171, 174, 177, 179, 187, 193, 194, 205, 208, 211, 222, 237, 242, 244, 245, 260, 262, 265, 268, 276, 276, 277, 281, 282, 294, 295, 296, 297, 300, 309, 352, 353, 364, 378, 381, 389, 389, 394, 403, 414, 415, 417, 428, 429, 444, 449, 452, 501, 541, 560, 566, 567, 570, 764, 775, 783, 791, 807, 807, 833, 866, 869, 890, 893, 977], "ζ = 1/4*": [56, 58, 78, 89, 108, 112, 115, 122, 123, 132, 133, 135, 136, 145, 148, 151, 151, 158, 159, 163, 173, 176, 182, 185, 188, 188, 189, 197, 215, 217, 234, 238, 239, 241, 245, 256, 264, 266, 286, 287, 289, 291, 293, 297, 299, 304, 312, 314, 318, 329, 351, 359, 380, 380, 381, 382, 396, 397, 404, 406, 417, 418, 435, 435, 436, 449, 487, 519, 564, 566, 577, 578, 767, 775, 781, 789, 797, 814, 833, 845, 896, 902, 929, 977], "ζ = 1/2": [94, 94, 101, 101, 111, 111, 112, 112, 123, 123, 123, 123, 130, 130, 151, 151, 153, 153, 163, 163, 172, 172, 173, 173, 186, 186, 209, 209, 213, 213, 234, 234, 241, 241, 255, 255, 260, 260, 284, 284, 290, 290, 299, 299, 304, 304, 319, 319, 325, 325, 353, 353, 374, 374, 386, 386, 395, 395, 397, 397, 400, 400, 428, 428, 439, 439, 498, 498, 567, 567, 582, 582, 773, 773, 785, 785, 802, 802, 825, 825, 921, 921, 967, 967]}}, "density_of_states": {"bin_width_cm-1": 50, "percent_of_modes": [0, 4, 12, 14, 11, 12, 8, 8, 8, 3, 1, 5, 0, 0, 0, 5, 4, 3, 3, 1]}, "mean_frequency_cm-1": 355, "mean_frequency_by_element_cm-1": {"Na": 210, "Li": 338, "Be": 725, "F": 304}, "debye_temperature_of_the_mean_frequency_K": 682, "widest_gap_cm-1": 178, "branch_groups": [{"branches": 52, "range_cm-1": [0, 364], "kinetic_energy_percent": {"F": 59, "Na": 22, "Li": 15}}, {"branches": 16, "range_cm-1": [374, 541], "kinetic_energy_percent": {"F": 71, "Li": 23}}, {"branches": 4, "range_cm-1": [560, 582], "kinetic_energy_percent": {"F": 93}}, {"branches": 12, "range_cm-1": [760, 977], "kinetic_energy_percent": {"Be": 80, "F": 17}}], "zero_point_energy_meV_per_atom": 66.1, "vibrational_free_energy_meV_per_atom": {"50 K": 66, "100 K": 64, "200 K": 55, "298 K": 38, "600 K": -51, "1000 K": -224}, "vibrational_entropy_J_per_K_mol_atoms": {"50 K": 1.1, "100 K": 4.8, "200 K": 13.2, "298 K": 20.2, "600 K": 35.2, "1000 K": 47.3}, "isochoric_heat_capacity_J_per_K_mol_atoms": {"50 K": 2.8, "100 K": 8.5, "200 K": 15.7, "298 K": 19.2, "600 K": 23.0, "1000 K": 24.2}, "isochoric_specific_heat_at_298_K_J_per_g_K": 1.17, "mean_on_site_force_constant_N_per_m": {"Na": 68, "Li": 55, "Be": 313, "F": 139}, "rms_displacement_along_one_axis_at_298_K_Å": {"Na": 0.114, "Li": 0.143, "Be": 0.102, "F": 0.115}, "rms_displacement_along_one_axis_at_0_K_Å": {"Na": 0.064, "Li": 0.094, "Be": 0.063, "F": 0.065}, "rms_displacement_by_axis_at_298_K_Å": {"Na": {"a": 0.11, "b": 0.109, "c": 0.123}, "Li": {"a": 0.141, "b": 0.143, "c": 0.146}, "Be": {"a": 0.109, "b": 0.106, "c": 0.091}, "F": {"a": 0.119, "b": 0.118, "c": 0.107}}}, "structure": {"cell": {"a": 10.69, "b": 6.13, "c": 4.594}, "sites": [["Na", "4c", 0.2265, 0.25, 0.4682], ["Li", "4a", 0, 0, 0], ["Be", "4c", 0.4216, 0.25, 0.9], ["F", "4c", 0.0535, 0.25, 0.7496], ["F", "4c", 0.4241, 0.25, 0.2329], ["F", "8d", 0.1443, 0.5464, 0.2681]], "relaxed_in": "r²SCAN", "starting_structure": "a calculated one from the Materials Project"}, "ground_state": {"method": "r²SCAN", "program": "dft", "energy_above_hull_meV_per_atom": 0, "magnetic_order": "none"}, "notes_on_the_results": {"notes": ["The zone's boundary is listed only where a wave doubles the cell. The softest mode there has 70% of its kinetic energy on F and 16% on Na, and moves the atoms mostly along b."]}, "run_times": {"this_property": ["r²SCAN single point, 29 runs (28 atoms, 32 k-points): 19 to 34 s each on 4 vCPUs (Intel Xeon), summing to 13 min.", "r²SCAN single point, 84 runs (56 atoms, 16 k-points): 6 to 35 s each on 16 vCPUs, summing to 22 min.", "r²SCAN DFPT permittivity and Born charges with their ground state (28 atoms, 36 k-points, further k-points of its own for the field's response): 17 s on 16 vCPUs (Intel Xeon).", "phonopy, phonon spectrum and thermal properties from given force constants (28 atoms): 15 s on 4 vCPUs (Intel Xeon).", "phonopy, phonon density of states from given force constants (28 atoms): 3 s on 4 vCPUs (Intel Xeon).", "phonopy, phonon dispersion from given force constants (28 atoms): 4 s on 4 vCPUs (Intel Xeon).", "Together these used 6.7 vCPU-hours."]}}